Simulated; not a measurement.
{"formula": "Zr2MnAu", "space_group": "P4/mmm", "property": "electric field gradients and quadrupole couplings", "method": {"name": "r²SCAN", "program": "dft", "known_error": "These runs use the DFT code's usual PAW data, as the ground state did."}, "notes": ["The gradients are for atoms at rest. Vzz is the tensor's principal value of largest size. A coupling is the size of eQVzz/h, for the isotope's tabulated quadrupole moment Q (Stone, IAEA, INDC(NDS)-0833, 2021).", "Spin–orbit coupling is left out, which can move the gradients at and beside Au. In our tests it moved some heavy elements' by next to nothing, and Bi's in Bi₂Se₃ by over half.", "The gradients are those of the magnetic state, whose order, uneven filling of the orbitals or slight distortion can give a site a gradient or an asymmetry that the structure's symmetry forbids. Where it makes a site's atoms differ, the largest is given. An NQR line leaves out the hyperfine field of that order, which would split it.", "The remaining notes are on the crystal's structure and ground state.", "r²SCAN can give a metal moments that are too large, or that the real one lacks, and can choose the wrong order."], "caution": "Some of these results are doubtful; see the notes after them.", "values": {"sites": {"Zr": {"Vzz_1e21_V_per_m2": -0.29, "asymmetry": 0.0, "isotope": "91Zr", "quadrupole_coupling_size_MHz": 1.23, "highest_NQR_line_MHz": 0.37}, "Mn": {"Vzz_1e21_V_per_m2": -1.04, "asymmetry": 0.0, "isotope": "55Mn", "quadrupole_coupling_size_MHz": 8.28, "highest_NQR_line_MHz": 2.48}, "Au": {"Vzz_1e21_V_per_m2": -22.5, "asymmetry": 0.0, "Vzz_axis": "along c", "isotope": "197Au", "quadrupole_coupling_size_MHz": 298, "highest_NQR_line_MHz": 149}}}, "structure": {"cell": {"a": 3.146, "c": 7.82}, "sites": [["Zr", "2g", 0, 0, 0.2434], ["Mn", "1c", 0.5, 0.5, 0], ["Au", "1d", 0.5, 0.5, 0.5]], "relaxed_in": "r²SCAN", "starting_structure": "a guess, made by putting other elements into a known structure and scaling its cell"}, "ground_state": {"method": "r²SCAN", "program": "dft", "energy_above_hull_meV_per_atom": 63, "magnetic_order": "ferrimagnetic"}, "notes_on_the_results": {"notes": ["By Löwdin's projections in the DFT code, Au's d orbitals hold 9.57 electrons, and dxy + dx²−y² − (dxz + dyz)/2 − dz² is +0.03, with z along the axis of Vzz. These counts move charge from anions to cations, so they compare only between sites with like neighbours, and to about 0.03 electron. A positive imbalance makes Vzz more positive, but uneven p orbitals, which aren't counted, often outweigh it.", "The gradient at Au is less sure than the known error says. Those of linear gold(I) were 11 to 38% too small, and those of square-planar gold(III) up to 1.9 mm/s off, most of all where the measured one is near zero.", "At Zr and Mn, a coarser mesh of k-points may change the gradient by up to a quarter, or by 0.04 × 10²¹ V/m² where it is small.", "The remaining notes are on the crystal's structure and ground state.", "The crystal's relaxation moved far from the starting structure."]}, "run_times": {"this_property": ["r²SCAN single point with electric field gradients (4 atoms, 12,500 k-points, spin-polarised): 70 s on 16 vCPUs (Intel Xeon).", "r²SCAN single point with electric field gradients on a coarser k-mesh as a check (4 atoms, 5,054 k-points, spin-polarised): 3.2 min on 4 vCPUs (Intel Xeon).", "r²SCAN single point (4 atoms, 3,600 k-points, spin-polarised): 35 s on 16 vCPUs (AMD EPYC).", "Together these used 41 vCPU-minutes."]}}